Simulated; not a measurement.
{"formula": "Ca2AuP", "space_group": "P2_1/m", "property": "orbital make-up of the electronic states", "method": {"name": "r²SCAN, with Löwdin's projections of the states", "program": "our DFT code", "known_error": "In our tests on 61 crystals, our DFT code and VASP agreed within 0.05 eV on a centre and 1 point on a share nine times in ten, but another choice of orbitals often changes a share by 10 to 60% of itself, and typically moves a centre by 0.1 eV, or by 0.3 for an early metal's d and 0.7 for a metal's p."}, "notes": ["Our DFT code projects the states on free atoms' orbitals, made orthogonal by Löwdin's method, and our own script averages over energy, so counts and shares are approximate.", "A shell's centre is the mean energy of the middle 80% of its filled states, over all its element's atoms, and its marks are the means around their 10% and 90% points. Its count includes its share of the bonds, so a formally empty shell has one too.", "Energies are from the valence-band top, and states are counted down to −12 eV, or −17 for P 3p. A shell may have gaps between its marks, so its centre is a mean and needn't be a level. Weight in a distant band can pull a mark far out, and the centre too.", "The shares of the highest filled and the lowest empty state are means over any states that are degenerate with them. Those within 0.3 eV can differ, since a flatter band nearby can outweigh that state.", "The rest of the states lies in shells that aren't named, such as most elements' outer s, or in no orbital, as between the atoms. Most metals' empty p shells aren't projected on, so their neighbours' counts and shares take in part of that weight.", "The empty d shell of Ca is projected on for the shares, and not for the counts.", "The d shell of Ca is wide enough to take in part of the neighbours' states, so its weight in the filled states can be too high.", "These states are calculated without spin–orbit coupling, which would split Au 5d."], "values": {"filled_shells": {"Au 5d": {"electrons_per_atom": 9.8, "centre_eV": -4.21, "lower_mark_eV": -4.5, "upper_mark_eV": -3.6}, "P 3p": {"electrons_per_atom": 4.8, "centre_eV": -1.78, "lower_mark_eV": -4.4, "upper_mark_eV": -0.6}}, "shares_within_0.3_eV_of_the_valence_band_top_percent": {"P 3p": 41, "Ca 3d": 32, "Au 5d": 2, "the rest": 26}, "shares_within_0.3_eV_of_the_conduction_band_bottom_percent": {"Ca 3d": 66, "P 3p": 4, "Au 5d": 1, "the rest": 29}, "shares_of_the_highest_filled_state_percent": {"P 3p": 38, "Ca 3d": 36, "Au 5d": 1, "the rest": 25}, "shares_of_the_lowest_empty_state_percent": {"Ca 3d": 68, "P 3p": 1, "the rest": 30}}, "structure": {"cell": {"a": 5.859, "b": 4.402, "c": 7.793, "beta": 109.87}, "sites": [["Ca", "2e", 0.2194, 0.25, 0.4315], ["Ca", "2e", 0.2323, 0.25, 0.9322], ["Au", "2e", 0.6787, 0.25, 0.7912], ["P", "2e", 0.6748, 0.25, 0.2944]], "relaxed_in": "r²SCAN", "starting_structure": "a calculated one from the Alexandria database"}, "ground_state": {"method": "r²SCAN", "program": "our DFT code", "energy_above_hull_meV_per_atom": 21, "magnetic_order": "none"}, "notes_on_the_results": {"notes": ["The remaining notes are on the crystal's structure and ground state.", "At its size, the gap in r²SCAN is typically 20 to 40% too narrow, by our tests, and can be under half the real one."]}, "run_times": {"this_property": ["Our DFT code, r²SCAN single point with density of states, 2 runs (8 atoms, 168 k-points, 1,040-point k-mesh for the density of states): 17 to 23 s each on 16 vCPUs (AMD EPYC).", "Of these, the runs added for the analysis of the shells (methods run: r²SCAN) used 4.5 vCPU-minutes.", "Of these, the runs added for the analysis of the band edges (methods run: r²SCAN) used 6.1 vCPU-minutes.", "A calculation may also rest on runs that weren't added for it."]}}